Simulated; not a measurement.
{"formula": "Ba3In2PaO9", "space_group": "P-3m1", "property": "magnetic ground state among collinear orders", "method": {"name": "r²SCAN", "program": "dft", "known_error": "On oxides and halides that come out as metals without a U in our tests, it told rightly whether a magnet has a net moment or is an antiferromagnet in 25 of 44, and gave moments to 32 of 38 that have no magnetic order. Its competing phases and elements may have used any of our builds. Put on one zero, their energies agreed within 0.13 meV per atom in nine of ten, but about one magnetic run in fifty ended in another state."}, "notes": ["The moments are spins alone, and a site's is that within a sphere whose radius is about 0.4 of its atom's shortest bond.", "A label such as O1 counts that element's sites, in the structure's order.", "The values with spin–orbit coupling rest on a further run, with no atom moved and the spins started along c. All the others leave it out.", "Few compounds of Pa have been made, so a missing competing phase is likelier than usual.", "Without a U, r²SCAN can turn an insulating oxide or halide with moments into a metal.", "r²SCAN can give a metal moments that are too large, or that the real one lacks, and can choose the wrong order."], "caution": "Some of these results are doubtful; see the notes after them.", "structure": {"cell": {"a": 6.032, "c": 7.481}, "sites": [["Ba", "1a", 0, 0, 0], ["Ba", "2d", "1/3", "2/3", 0.3069], ["In", "2d", "1/3", "2/3", 0.8351], ["Pa", "1b", 0, 0, 0.5], ["O", "3e", 0.5, 0, 0], ["O", "6i", 0.166, 0.834, 0.6685]], "relaxed_in": "r²SCAN", "starting_structure": "a calculated one from the Alexandria database"}, "values": {"magnetic_order": "ferromagnetic", "kind_of_order_is_decided_in_this_method": false, "net_moment_μB_per_formula_unit": 0.99, "magnetisation_T": 0.049, "site_moments_μB": {"Pa": 0.04, "O1": 0.18, "O2": 0.07}, "spin_polarisation_at_fermi_level_percent": -83, "with_spin_orbit": {"sizes_of_spin_moments_μB": {"O": 0.08}, "net_spin_moment_μB_per_formula_unit": 0.76}, "without_it_on_the_same_k_points": {"sizes_of_spin_moments_μB": {"O": {"from": 0.07, "to": 0.18}}, "net_spin_moment_μB_per_formula_unit": 1.0}, "list_of_orders": [{"order": "parallel spins", "energy_meV_per_magnetic_atom": 0}, {"order": "spins opposed in all of the O1–O1 pairs at 7.48 Å", "energy_meV_per_magnetic_atom": 1.3}, {"order": "no moments", "energy_meV_per_magnetic_atom": 11.2}]}, "ground_state": {"method": "r²SCAN", "program": "dft", "energy_above_hull_meV_per_atom": 44}, "notes_on_the_results": {"notes": ["By their coarse meshes of k-points, the list's energies can be several meV off.", "The polarisation is averaged over about 0.1 eV, and is negative since it favours the minority spin.", "The magnetic order is undecided, since the lowest states are too close to rank with confidence. One of them has opposed spins and no net moment, and the values are for another.", "This is the lowest state found from seven collinear starts. The list's distances and energies, per magnetic atom, are from rougher runs with fewer k-points, on the structure relaxed from parallel spins. With the full k-points, and relaxed only where that promised a gain, the best other state lies 2.9 meV per magnetic atom higher. The atoms that count as magnetic here are 1/3 of the O.", "The ground state's Fermi level lies about 0.3 eV below a gap of about 3.3 eV, with 1 hole between them for every 15 atoms. The majority spin has a gap of 3.67 eV, with the Fermi level within 0.05 eV of its lower edge.", "Spin–orbit coupling takes the ground state's density of states at the Fermi level from 0.33 to 0.50 per eV per atom."]}}